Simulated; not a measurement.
{"series": "The I1 stacking fault on (0 0 0 1) in wurtzite InN, by free carriers", "what_changes": "the free carriers", "about": "These values are gathered from the members' own records, and the series may have further members that aren't given here. A pair of members is compared in the methods that have both. The methods disagree on it if two put it in opposite orders, each by more than any stated margin, and it's otherwise too close to tell if one is within that margin. Signs are counted likewise. A percentage is null where the mean size is within the margin. Agreement between methods doesn't show that they're right.", "quantities": [{"quantity": "the fault's energy, in mJ/m²", "methods_and_checks": [{"for": ["10×10²⁰ free electrons per cm³", "2×10²⁰ free electrons per cm³", "2×10²⁰ free holes per cm³", "10×10²⁰ free holes per cm³"], "about": "r²SCAN relaxed a member in the DFT code, with plane waves and PAW, and any other functional is a single point on that structure, scaled to its own volume but for HSE06 and TASK. The carriers have a uniform background of opposite charge in place of dopants, in the neutral crystal's lattice. The smearing weakens their binding, and a deep level can draw only on the carriers of this short cell. Against measured intrinsic, I2 and single Shockley faults in 20 semiconductors, the median error was 10% (6 mJ/m²) in r²SCAN, 11% in HSE06, 18% in PBEsol and 29% in LDA. r²SCAN missed by a factor of 1.7 to 4.6 in ZnO, where it was low, and in GaN, InN, BeO, ZnS and ZnSe, where it was high. Other stackings' energies weren't checked. The effect of strain or of carriers hasn't been checked against measurements."}, {"for": ["none"], "about": "r²SCAN relaxed a member in the DFT code, with plane waves and PAW, and any other functional is a single point on that structure, scaled to its own volume but for HSE06 and TASK. Against measured intrinsic, I2 and single Shockley faults in 20 semiconductors, the median error was 10% (6 mJ/m²) in r²SCAN, 11% in HSE06, 18% in PBEsol and 29% in LDA. r²SCAN missed by a factor of 1.7 to 4.6 in ZnO, where it was low, and in GaN, InN, BeO, ZnS and ZnSe, where it was high. Other stackings' energies weren't checked."}], "members": [{"member": "10×10²⁰ free electrons per cm³", "note": "In HSE06 the DFT code warned of excitonic_instability. That is a numerical caution on a cell with little or no gap, and not a finding.", "r2SCAN": 35.2, "HSE06": 43.6, "PBEsol": 28.5, "LDA": 28.0}, {"member": "2×10²⁰ free electrons per cm³", "r2SCAN": 40.2, "HSE06": 48.3, "PBEsol": 32.9, "LDA": 32.7}, {"member": "none", "r2SCAN": 42.0, "HSE06": 50.7, "PBEsol": 34.4, "LDA": 34.3}, {"member": "2×10²⁰ free holes per cm³", "r2SCAN": 41.5, "HSE06": 50.1, "PBEsol": 33.9, "LDA": 33.9}, {"member": "10×10²⁰ free holes per cm³", "note": "In HSE06 the DFT code warned of excitonic_instability. That is a numerical caution on a cell with little or no gap, and not a finding.", "r2SCAN": 41.1, "HSE06": 49.4, "PBEsol": 33.5, "LDA": 33.5}], "agreement": {"margin": 2.0, "all methods": {"on_each_member's_sign": {"agree": 5, "disagree": 0}, "on_each_pair's_order": {"agree": 4, "disagree": 0, "too_close_to_tell": 6}}, "HSE06 against r2SCAN": {"on_each_member's_sign": {"agree": 5, "disagree": 0}, "on_each_pair's_order": {"agree": 4, "disagree": 0, "too_close_to_tell": 6}, "mean_difference": 8.42, "mean_absolute_difference_as_percent_of_the_mean_size": 21.0, "mean_absolute_difference_in_changes_between_members_as_percent_of_their_mean_size": 10.1}, "PBEsol against r2SCAN": {"on_each_member's_sign": {"agree": 5, "disagree": 0}, "on_each_pair's_order": {"agree": 4, "disagree": 0, "too_close_to_tell": 6}, "mean_difference": -7.36, "mean_absolute_difference_as_percent_of_the_mean_size": 18.4, "mean_absolute_difference_in_changes_between_members_as_percent_of_their_mean_size": 14.1}, "LDA against r2SCAN": {"on_each_member's_sign": {"agree": 5, "disagree": 0}, "on_each_pair's_order": {"agree": 4, "disagree": 0, "too_close_to_tell": 6}, "mean_difference": -7.52, "mean_absolute_difference_as_percent_of_the_mean_size": 18.8, "mean_absolute_difference_in_changes_between_members_as_percent_of_their_mean_size": 7.4}}}]}